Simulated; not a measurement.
{"material": "amorphous Ge₃₃Se₅₄Te₁₃", "family": "selector and phase-change alloys", "design": {"base": "Se", "second": "Ge", "second_percent": 33, "third": "Te", "third_percent": 13, "fourth": null, "fourth_percent": 0}, "nominal_atomic_percent": {"Ge": 33.0, "Se": 54.0, "Te": 13.0}, "method": "One cell of this glass, which learned potentials quenched from the melt and DFT then relaxed. One cell's values scatter about the glass's. The melts were cooled under a load, which was chosen to bring six trial glasses near their measured densities. So fast a quench leaves more disorder than a real glass has, and the composition may really crystallise or unmix. VASP then calculated the cells in r²SCAN+rVV10 at one k-point, without spin. A cell counts as relaxed if no force is over 0.15 eV/Å. A learned potential proposes how the ions follow a strain or a field, and directions in which it slides are pinned. That can leave one cell's modulus a fifth too high. The moduli are Voigt's averages, an upper bound. Neighbours are counted within 0.4 Å of the sum of their covalent radii but not across four-membered rings, and their means are over the atoms. The mean bond length averages each kind of bond's median. The formation energy is from the elements' crystals and molecules, whose runs had their own cutoff and k-meshes, with no correction. The electrons' responses are plain r²SCAN's. The spectrum is of independent electrons on a finer mesh, with the empty bands raised by HSE06's shift. Tauc's line is fitted where α is 100,000 to 400,000 per cm. The index is at 1550 nm, from that spectrum alone. The index leaves out the defects' absorption, below the Tauc gap or under 0.25 eV in r²SCAN. A nearly gapless cell's index can be a fifth from the others'.", "check_against_measurements": {"summary": "Against measurements on chalcogenide films and glasses, this method's mean error, and its root-mean-square error in a change, were: density 3% low and 4% (32 cases, and 1 with no value); Young's modulus 14% low and 20% (32 cases); index 7% high and 11% (18 cases); dielectric constant κ 4% high and 24% (8 cases, and 2 with no value); Tauc gap 22% low and 29% (27 cases). Over amorphous materials of all sorts, they were 1% high and 2% for 50 bond lengths, and 1% high and 13% for 53 coordination numbers. Between like materials the Tauc gap did no better than predicting no change. There were too few cases to judge dielectric constant κ. No formation energy or thermal conductivity was compared.", "properties": {"density": {"bar": "met", "least_change_taken_as_resolved": "10%"}, "Young's modulus": {"bar": "missed, with an error in a change of 20%, against a bar of 13% and 44% for predicting no change", "least_change_taken_as_resolved": "22%"}, "refractive index": {"bar": "missed, with an error in a change of 11%, against a bar of 3.5% and 22% for predicting no change", "least_change_taken_as_resolved": "13%"}, "mean bond length": {"bar": "missed, with an error in a change of 2.7% among films, against a bar of 2% and 22% for predicting no change", "least_change_taken_as_resolved": "4%"}, "mean coordination number": {"bar": "missed, with an error in a change of 13% (15% among films), against a bar of 10% and 69% for predicting no change", "least_change_taken_as_resolved": "17%"}}, "failed": {"Tauc gap, between like materials": "an error in a change of 29%, against a bar of 9% and 24% for predicting no change"}}, "atoms_in_the_cell": {"Ge": 33, "Se": 54, "Te": 13}, "density_g_per_cm3": 4.449, "youngs_modulus_gpa": 19.469, "mean_coordination": 2.64, "mean_bond_length_angstrom": 2.433, "formation_energy_ev_per_atom": -0.15, "static_dielectric_constant": 10.982, "refractive_index": 2.751, "tauc_gap_ev": 1.238, "bulk_modulus_gpa": 14.014, "shear_modulus_gpa": 7.674, "electronic_dielectric_constant": 7.221, "hse06_gap_between_levels_at_gamma_ev": 1.294, "failures": [], "structure_from_the_learned_potential": {"cubic_cell_side_angstrom": 14.583, "positions_angstrom": {"Ge": [[8.374, 14.153, 3.407], [5.802, 0.896, 8.514], [10.626, 4.483, 3.388], [10.192, 7.489, 11.635], [1.392, 1.661, 5.593], [12.792, 10.518, 4.228], [5.172, 7.446, 6.409], [13.688, 2.132, 12.087], [10.498, 0.746, 12.214], [10.164, 1.4, 5.153], [6.333, 6.764, 2.895], [5.468, 0.082, 0.997], [3.556, 8.379, 4.734], [2.824, 0.807, 3.113], [11.521, 2.201, 0.56], [8.936, 10.43, 12.317], [5.983, 4.59, 8.629], [3.068, 14.019, 8.162], [14.436, 12.84, 12.44], [6.727, 7.957, 9.7], [0.991, 4.034, 14.339], [0.769, 9.247, 12.062], [1.572, 11.697, 3.792], [12.861, 3.511, 6.006], [2.911, 5.914, 2.33], [10.387, 10.765, 6.989], [6.705, 5.488, 12.162], [5.86, 12.593, 13.204], [10.059, 12.808, 9.248], [14.16, 10.472, 0.795], [0.853, 5.195, 11.595], [11.569, 7.276, 5.912], [3.036, 12.058, 11.236]], "Se": [[3.631, 2.055, 4.973], [0.49, 1.054, 3.453], [9.969, 12.483, 11.653], [14.271, 8.521, 14.029], [0.586, 3.64, 6.557], [10.616, 0.464, 3.037], [8.036, 12.126, 2.261], [4.107, 5.621, 7.553], [9.09, 5.416, 12.09], [2.189, 11.963, 9.042], [7.434, 0.32, 10.172], [12.812, 3.66, 3.634], [1.638, 10.227, 1.957], [11.558, 3.055, 12.605], [1.047, 14.347, 6.982], [12.029, 11.85, 8.329], [7.806, 6.106, 8.634], [9.162, 3.553, 5.025], [6.623, 1.074, 2.805], [3.603, 1.6, 1.03], [6.65, 2.757, 7.266], [5.338, 12.396, 10.893], [8.406, 11.661, 7.99], [13.97, 10.934, 11.077], [2.003, 13.857, 12.373], [3.431, 7.468, 0.717], [7.147, 10.677, 13.784], [1.243, 4.253, 2.061], [10.604, 6.866, 3.729], [12.314, 9.686, 2.055], [3.691, 1.261, 9.568], [10.178, 0.275, 14.519], [8.841, 9.094, 10.248], [13.889, 5.409, 13.371], [13.997, 12.576, 4.176], [5.154, 13.709, 7.059], [10.328, 8.968, 13.533], [0.31, 1.746, 14.082], [6.23, 4.814, 14.38], [2.946, 10.097, 12.562], [8.509, 14.413, 5.804], [12.065, 1.304, 6.588], [3.459, 13.168, 3.719], [5.619, 7.548, 11.724], [10.631, 11.377, 4.734], [5.639, 3.795, 10.845], [2.767, 4.54, 12.88], [9.968, 8.453, 7.245], [0.149, 3.295, 10.287], [6.688, 0.207, 13.549], [10.054, 4.168, 1.143], [13.553, 12.656, 0.052], [13.041, 14.509, 11.292], [1.807, 6.937, 4.184]], "Te": [[5.036, 9.052, 2.543], [7.49, 7.115, 5.189], [5.37, 9.437, 8.095], [4.309, 12.352, 0.685], [2.496, 10.416, 5.909], [12.362, 7.193, 10.481], [4.971, 4.645, 3.242], [1.324, 7.373, 10.258], [11.935, 5.336, 7.623], [13.709, 8.763, 5.903], [9.613, 0.814, 8.923], [7.502, 10.167, 3.927], [7.789, 6.632, 0.741]]}}, "structure_relaxed_by_dft": {"cubic_cell_side_angstrom": 14.59, "positions_angstrom": {"Ge": [[8.401, 14.167, 3.459], [5.847, 0.965, 8.558], [10.632, 4.432, 3.416], [10.171, 7.439, 11.531], [1.416, 1.683, 5.642], [12.795, 10.549, 4.211], [5.079, 7.411, 6.333], [13.648, 2.059, 12.1], [10.458, 0.659, 12.403], [10.226, 1.404, 5.242], [6.34, 6.835, 2.823], [5.51, 0.126, 1.024], [3.445, 8.368, 4.683], [2.845, 0.848, 3.117], [11.676, 2.078, 0.859], [8.922, 10.378, 12.292], [5.918, 4.618, 8.607], [3.122, 14.042, 8.206], [14.43, 12.839, 12.382], [6.686, 7.969, 9.662], [0.985, 3.998, 14.275], [0.789, 9.239, 12.075], [1.567, 11.74, 3.74], [12.875, 3.541, 6.055], [2.887, 5.928, 2.255], [10.365, 10.758, 7.006], [6.739, 5.487, 12.138], [5.954, 12.636, 13.242], [9.973, 12.833, 9.27], [14.135, 10.494, 0.743], [0.786, 5.151, 11.535], [11.558, 7.277, 5.901], [3.084, 12.045, 11.262]], "Se": [[3.66, 2.065, 5.0], [0.51, 1.074, 3.494], [9.692, 12.561, 11.674], [14.295, 8.501, 14.038], [0.611, 3.672, 6.582], [10.665, 0.437, 3.136], [8.147, 12.169, 2.246], [4.017, 5.602, 7.526], [9.112, 5.335, 11.915], [2.271, 11.958, 9.052], [7.482, 0.508, 10.234], [12.874, 3.74, 3.679], [1.623, 10.289, 1.888], [11.564, 2.938, 12.779], [1.084, 14.377, 7.049], [11.961, 11.858, 8.396], [7.741, 6.123, 8.572], [9.285, 3.591, 5.204], [6.64, 1.079, 2.873], [3.649, 1.662, 1.052], [6.614, 2.802, 7.24], [5.389, 12.402, 10.94], [8.364, 11.657, 7.967], [14.02, 10.908, 11.034], [2.009, 13.824, 12.406], [3.463, 7.447, 0.631], [7.211, 10.694, 13.842], [1.282, 4.189, 1.987], [10.573, 6.838, 3.729], [12.281, 9.757, 2.025], [3.731, 1.272, 9.625], [10.445, 0.042, 0.074], [8.818, 9.088, 10.193], [13.854, 5.379, 13.344], [14.001, 12.614, 4.147], [5.223, 13.761, 7.119], [10.331, 8.883, 13.459], [0.402, 1.689, 14.013], [6.357, 4.778, 14.37], [2.991, 10.036, 12.528], [8.533, 14.443, 5.857], [12.17, 1.287, 6.63], [3.472, 13.205, 3.729], [5.64, 7.553, 11.726], [10.612, 11.346, 4.733], [5.56, 3.851, 10.832], [2.738, 4.527, 12.798], [9.964, 8.439, 7.258], [0.032, 3.248, 10.252], [6.739, 0.275, 13.589], [9.897, 3.848, 1.293], [13.424, 12.616, 14.526], [13.016, 14.471, 11.233], [1.679, 6.975, 4.027]], "Te": [[4.952, 9.073, 2.522], [7.445, 7.21, 5.159], [5.266, 9.404, 8.05], [4.352, 12.4, 0.676], [2.453, 10.449, 5.86], [12.409, 7.278, 10.448], [4.946, 4.761, 3.333], [1.319, 7.367, 10.26], [12.098, 5.449, 7.702], [13.681, 8.795, 5.905], [9.65, 0.833, 8.921], [7.455, 10.191, 3.86], [7.788, 6.726, 0.68]]}}, "run_times": ["melt and quench on a learned NEP in LAMMPS, and an anneal on PET-MAD-S 1.6, 6 runs (100 atoms): 756 to 1,386 s each on 4 vCPUs (AMD EPYC, Intel Xeon).", "r²SCAN+rVV10 relaxation in VASP, 6 runs (100 atoms): 608 to 5,313 s each on 16 vCPUs (AMD EPYC).", "r²SCAN response to a field in VASP, 4 runs (100 atoms): 1,232 to 4,756 s each on 16 vCPUs (AMD EPYC, Intel Xeon).", "r²SCAN+rVV10 force constants in VASP, 4 runs (100 atoms): 515 to 1,152 s each on 16 vCPUs (AMD EPYC).", "r²SCAN+rVV10 elastic constants in VASP, 6 runs (100 atoms): 994 to 1,449 s each on 16 vCPUs (AMD EPYC).", "HSE06 levels in VASP, 4 runs (100 atoms): 133 to 224 s each on 16 vCPUs (AMD EPYC, Intel Xeon).", "r²SCAN optical spectrum in VASP, 4 runs (100 atoms): 444 to 612 s each on 16 vCPUs (AMD EPYC)."]}